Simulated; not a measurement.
{"formula": "AgCu2TaS4", "space_group": "P-42m", "property": "relaxed structure and formation energy", "method": {"name": "r²SCAN", "program": "dft", "known_error": "On compounds other than oxides and halides in our tests, it missed measured formation enthalpies by 0.06 eV per atom and volumes by 1.6% on average. Its competing phases and elements may have used any of our builds. Put on one zero, their energies agreed within 0.13 meV per atom in nine of ten, but about one magnetic run in fifty ended in another state."}, "notes": ["A learned potential took the relaxation's first steps, and DFT finished it. No distortion of lower symmetry was looked for, except any that an order of spins or orbitals brings, so the crystal may be unstable against one.", "The values with spin–orbit coupling rest on a further run, with no atom moved. All the others leave it out.", "The hull is built from a list of measured and predicted phases of these elements, in the same method. Most of those were relaxed by a learned potential and then loosely by DFT, which in a few left the potential's cell as it was.", "In our tests the cohesive energies of 22 transition metals missed by 0.4 eV per atom on average, and a compound carries its elements' errors in proportion.", "The formation energy is relative to fcc Ag, fcc Cu, bcc Ta and orthorhombic S₈.", "Our list of phases has no other structure of this formula, so none was compared.", "r²SCAN puts Cu's and Ag's filled d levels too high, so such a compound's gap is typically 0.6 to 1.1 eV too narrow, and can close."], "values": {"formation_energy_eV_per_atom": -0.683, "energy_above_hull_meV_per_atom": 0, "cohesive_energy_eV_per_atom": 4.49, "band_gap_eV": 2.01, "gap_is_direct": false, "least_direct_gap_eV": 2.51, "density_g_per_cm3": 4.93, "volume_Å3_per_atom": 22.92, "magnetic_order": "none", "formation_energy_with_spin_orbit_eV_per_atom": -0.681, "band_gap_with_spin_orbit_eV": 1.97, "least_direct_gap_with_spin_orbit_eV": 2.47, "dimensions_of_bonding": 3, "is_polar": false, "nearest_neighbours_Å": {"Ta–S": 2.31, "Cu–S": 2.34, "Ag–S": 2.58}, "neighbours": {"Ag": "4 S at 2.58 Å and 2 Ta at 2.99 Å [AgS₄ tetrahedron, angles 97 to 116°]", "Cu": "4 S at 2.34 Å and 2 Ta at 2.77 Å [CuS₄ tetrahedron, angles 106 to 114°]", "Ta": "4 S at 2.31 Å, 4 Cu at 2.77 Å and 2 Ag at 2.99 Å [TaS₄ tetrahedron]", "S": "1 Ta at 2.31 Å, 2 Cu at 2.34 Å and 1 Ag at 2.58 Å"}, "shortest_distances_of_other_pairs_Å": {"Cu–Cu": 3.91}, "lowest_mixture_of_other_formulas": [{"formula": "Cu3TaS4", "space_group": "P-43m", "share_of_atoms": 0.667, "formation_energy_eV_per_atom": -0.722, "structure_is_from": "the Materials Project"}, {"formula": "Ag3TaS4", "space_group": "P-43m", "share_of_atoms": 0.333, "formation_energy_eV_per_atom": -0.575, "structure_is_by_analogy": true}], "energy_above_that_mixture_meV_per_atom": -10}, "structure": {"cell": {"a": 5.536, "c": 5.982}, "sites": [["Ag", "1a", 0, 0, 0], ["Cu", "2f", 0.5, 0, 0.5], ["Ta", "1c", 0, 0, 0.5], ["S", "4n", 0.2467, 0.2467, 0.287]], "relaxed_in": "r²SCAN", "before_relaxation": {"source": "a calculated one, made by putting other elements into a structure from the Materials Project or the Crystallography Open Database and relaxing it with the learned potential PET-OMat", "space_group": "P-42m", "cell": {"a": 5.579, "c": 6.009}, "sites": [["Ag", "1a", 0, 0, 0], ["Cu", "2f", 0.5, 0, 0.5], ["Ta", "1c", 0, 0, 0.5], ["S", "4n", 0.2462, 0.2462, 0.287]]}}, "notes_on_the_results": {"notes": ["Through its 4 S, Ag shares edges with 2 Ta, and corners with 8 Cu. Through its 4 S, Cu shares edges with 2 Ta, and corners with 4 Ag and 4 Cu (Cu–S–Cu 114°). Through its 4 S, Ta shares edges with 2 Ag and 4 Cu.", "No moments survive from a start with parallel spins.", "The band gap is indirect, from A to Z. The least direct gap lies at A."]}, "run_times": {"relaxation_and_ground_state": ["r²SCAN single point, 3 runs (8 atoms): from 5 s (36 k-points) to 13 s (48 k-points, spin-polarised) on 4 vCPUs, summing to 26 s.", "r²SCAN relaxation (8 atoms, 48 k-points, 5 steps): 9 s on 4 vCPUs (AMD EPYC 9R45).", "r²SCAN single point with band energies, 2 runs (8 atoms, 48 k-points): 5 s (bands at 6 k-points) and 8 s (bands at 43 k-points) on 4 vCPUs (AMD EPYC).", "r²SCAN+SOC single point with band energies (8 atoms, 36 k-points, bands at 11 k-points): 12 s on 4 vCPUs (AMD EPYC).", "Together these used 4.0 vCPU-minutes."]}}